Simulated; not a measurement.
{"formula": "Sn", "space_group": "Pm-3n", "property": "Bader charges", "method": {"name": "r²SCAN, with Bader's analysis of the density", "program": "our DFT code", "known_error": "In our tests on over 100 crystals, our DFT code's and VASP's mean charges of an element differed by 0.01 e in the median, and by about 0.3 e at most, in perchlorates, where our DFT code's match a calculation with all the electrons."}, "notes": ["Sites are numbered by element in the order of the structure's list, and are given only where an element's atoms differ by 0.05 e or more.", "A Bader charge is not an oxidation state: in a salt it's usually smaller, and in an alloy it also counts how the atoms share the space.", "Our own script averages the atoms' charges, and gives any maximum of the density on a bond between two like atoms of a non-metal or metalloid to those atoms.", "The values leave out spin–orbit coupling."], "caution": "The crystal's structure or ground state is in some doubt; see the notes after the results.", "values": {"mean_charges_e": {"Sn": 0.0}, "charges_of_unlike_sites_e": {"Sn1": 0.04, "Sn2": -0.02, "Sn3": 0.01}, "mean_basin_volumes_Å3": {"Sn": 35.7}}, "structure": {"cell": {"a": 12.233}, "sites": [["Sn", "6c", 0.25, 0, 0.5], ["Sn", "16i", 0.1835, 0.1835, 0.1835], ["Sn", "24k", 0, 0.3082, 0.1169]], "relaxed_in": "r²SCAN", "starting_structure": "a calculated one from the Alexandria database"}, "ground_state": {"method": "r²SCAN", "program": "our DFT code", "energy_above_hull_meV_per_atom": 44, "magnetic_order": "none"}, "notes_on_the_results": {"notes": ["The basins leave out 10% of the cell, where the density is under 0.001 electrons per bohr³.", "The remaining notes are on the crystal's structure and ground state.", "Another structure of this formula, a measured one (COD 9008568) in space group Fd-3m, lies 44 meV per atom below the crystal.", "At its size, the gap in r²SCAN is typically 20 to 40% too narrow, by our tests, and can be under half the real one."]}, "run_times": {"this_property": ["Our DFT code, r²SCAN single point with Bader charges (46 atoms, 3×3×3 k-mesh): 62 s on 16 vCPUs (Intel Xeon)."]}}